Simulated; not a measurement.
{"formula": "C14H28N2O4", "space_group": "P-1", "property": "Bader charges", "method": {"name": "r²SCAN+rVV10, with Bader's analysis of the density", "program": "our DFT code", "known_error": "In our tests on over 100 crystals, our DFT code's and VASP's mean charges of an element differed by 0.01 e in the median, and by about 0.3 e at most, in perchlorates, where our DFT code's match a calculation with all the electrons."}, "notes": ["Sites are numbered by element in the order of the structure's list, and are given only where an element's atoms differ by 0.05 e or more.", "A Bader charge is not an oxidation state: in a salt it's usually smaller, and in an alloy it also counts how the atoms share the space.", "Our own script averages the atoms' charges, and gives any maximum of the density on a bond between two like atoms of a non-metal or metalloid to those atoms.", "The remaining notes are on the crystal's structure and ground state.", "In a crystal of molecules, the gap in r²SCAN+rVV10 was typically 35 to 45% narrower than by G₀W₀ in our tests."], "structure": {"cell": {"a": 5.483, "b": 7.196, "c": 10.321, "alpha": 94.74, "beta": 100.52, "gamma": 105.95}, "sites": [["C", "2i", 0.0548, 0.2361, 0.1013], ["C", "2i", 0.0657, 0.9317, 0.9813], ["C", "2i", 0.0806, 0.6222, 0.86], ["C", "2i", 0.2283, 0.8567, 0.5844], ["C", "2i", 0.2818, 0.1771, 0.7228], ["C", "2i", 0.3441, 0.6909, 0.5591], ["C", "2i", 0.3992, 0.0133, 0.6979], ["H", "2i", 0.0361, 0.7977, 0.607], ["H", "2i", 0.0973, 0.1253, 0.7533], ["H", "2i", 0.1968, 0.9242, 0.4939], ["H", "2i", 0.2459, 0.246, 0.6338], ["H", "2i", 0.2616, 0.2723, 0.1429], ["H", "2i", 0.2734, 0.9686, 0.0219], ["H", "2i", 0.2301, 0.5893, 0.4705], ["H", "2i", 0.3592, 0.6118, 0.1978], ["H", "2i", 0.3519, 0.6104, 0.6443], ["H", "2i", 0.3852, 0.4475, 0.8474], ["H", "2i", 0.4092, 0.9254, 0.3246], ["H", "2i", 0.4296, 0.9459, 0.7885], ["H", "2i", 0.4574, 0.2524, 0.4552], ["H", "2i", 0.4954, 0.7166, 0.0812], ["O", "2i", 0.0535, 0.5323, 0.2161], ["O", "2i", 0.3239, 0.6628, 0.9043], ["N", "2i", 0.4602, 0.3315, 0.8284]], "relaxed_in": "r²SCAN+rVV10", "starting_structure": "a measured one from the Crystallography Open Database"}, "values": {"mean_charges_e": {"C": 0.28, "H": 0.13, "O": -1.28, "N": -1.2}, "charges_of_unlike_sites_e": {"C1": -0.06, "C2": -0.05, "C3": 1.71, "C4": 0.04, "C5": 0.32, "C6": -0.02, "C7": 0.02, "H1": -0.01, "H2": 0.05, "H3": -0.01, "H4": 0.04, "H5": 0.08, "H6": 0.06, "H7": 0.04, "H8": 0.52, "H9": 0.01, "H10": 0.51, "H11": 0.0, "H12": 0.02, "H13": -0.01, "H14": 0.48}, "mean_basin_volumes_Å3": {"C": 9.0, "H": 5.7, "O": 16.9, "N": 13.1}}, "ground_state": {"method": "r²SCAN+rVV10", "program": "our DFT code", "energy_above_hull_meV_per_atom": 91, "magnetic_order": "none"}, "notes_on_the_results": {"notes": ["The remaining notes are on the crystal's structure and ground state.", "Its volume ends 8% smaller than in the measured structure from which it began. The calculation leaves out thermal and zero-point expansion."]}, "run_times": {"this_property": ["Our DFT code, r²SCAN+rVV10 single point with Bader charges (48 atoms, 112 k-points): 31 s on 16 vCPUs (AMD EPYC)."]}}